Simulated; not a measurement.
{"formula": "MnPd3Cu4", "space_group": "Immm", "property": "magnetic ground state among collinear orders", "method": {"name": "r²SCAN", "program": "dft", "known_error": "On metals of V to Ni other than oxides and halides in our tests, it told rightly whether a magnet has a net moment or is an antiferromagnet in 82 of 96, made strong magnets' net moments 14% too large on average, and gave moments to 13 of 22 that have no magnetic order. Its competing phases and elements may have used any of our builds. Put on one zero, their energies agreed within 0.13 meV per atom in nine of ten, but about one magnetic run in fifty ended in another state."}, "notes": ["The moments are spins alone, and a site's is that within a sphere whose radius is about 0.4 of its atom's shortest bond.", "A label such as Pd1 counts that element's sites, in the structure's order.", "Plain r²SCAN's moments in the antiferromagnetic metals that we tested were about right where the measured ones are large, but 1 to 2 μB too high where those are about 2 μB or less. Plain r²SCAN also gives moments, small or large, to many metals that have no magnetic order."], "caution": "Some of these results are doubtful; see the notes after them.", "values": {"magnetic_order": "antiferromagnetic", "kind_of_order_is_decided_in_this_method": true, "net_moment_μB_per_formula_unit": 0.0, "site_moments_μB": {"Mn": [4.12, -4.12], "Pd1": [0.16, -0.16], "Pd2": [0.08, -0.08]}, "list_of_orders": [{"order": "the ground state's order (spins opposed in none of the Mn–Mn pairs at 3.67 Å, none at 3.84 Å and all at 7.95 Å)", "energy_meV_per_magnetic_atom": -25}, {"order": "parallel spins", "energy_meV_per_magnetic_atom": 0}, {"order": "spins opposed in none of the Mn–Mn pairs at 3.67 Å, all at 3.84 Å and half at 7.95 Å", "energy_meV_per_magnetic_atom": 9.4}, {"order": "spins opposed in all of the Mn–Mn pairs at 3.67 Å, none at 3.84 Å and half at 7.95 Å", "energy_meV_per_magnetic_atom": 19.3}]}, "structure": {"cell": {"a": 3.67, "b": 3.844, "c": 14.987}, "sites": [["Mn", "2a", 0, 0, 0], ["Pd", "2c", 0.5, 0.5, 0], ["Pd", "4j", 0.5, 0, 0.1323], ["Cu", "4i", 0, 0, 0.2513], ["Cu", "4j", 0.5, 0, 0.3676]], "relaxed_in": "r²SCAN", "starting_structure": "a calculated one from the Alexandria database"}, "ground_state": {"method": "r²SCAN", "program": "dft", "energy_above_hull_meV_per_atom": 16}, "notes_on_the_results": {"notes": ["By their coarse meshes of k-points, the list's energies can be several meV off.", "Spins are parallel out to 7.69 Å, and opposed in all of the Mn–Mn pairs at 7.95 Å and in none at 8.29 Å. The spins form alternating (001) layers, 7.5 Å apart.", "This is the lowest state found from five collinear starts. The list's distances and energies, per Mn, are from rougher runs with fewer k-points, on the structure relaxed from parallel spins. With the full k-points, and relaxed only where that promised a gain, this state lies 11.2 meV per Mn below parallel spins. Relaxing this order promised next to no gain, so its structure is the one to which the parallel start relaxed. The list leaves out further states, from +55 up."]}}